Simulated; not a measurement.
{"formula": "Pd3Ga7", "space_group": "Im-3m", "property": "surface energy and work function", "of": {"face": "(1 1 0)", "termination": "half a plane of Ga, with Pd at 0.97 Å beneath it as cut"}, "method": {"name": "r²SCAN on a slab", "program": "dft", "known_error": "In our r²SCAN tests, work functions were 0.2 eV too low on average and up to 0.7 (37 faces of 16 crystals), and five elements' mean surface energies within 21% of measurement; compounds' are untested."}, "notes": ["The surface stress is rough: in our test on one face of a metal, it went from 0.8 to 1.9 N/m with the mesh and the thickness.", "The cut leaves half of one plane on each side, and a face that ends in a whole plane can have very different values.", "The slab is bare and stoichiometric. A learned potential (PET-OMat) chose its cut and starting positions, from which r²SCAN relaxed it. A reconstruction may have been missed, and no other thickness was tried."], "values": {"surface_energy_J_per_m2": 1.08, "work_function_eV": 4.27, "tensile_surface_stress_averaged_over_directions_N_per_m": -0.4, "outer_atoms_move_out_from_slab_middle_A": {"Ga": -0.35}}, "structure": {"cell": {"a": 8.78}, "sites": [["Pd", "12e", 0.3437, 0, 0], ["Ga", "12d", 0.25, 0, 0.5], ["Ga", "16f", 0.1638, 0.1638, 0.1638]], "relaxed_in": "r²SCAN", "starting_structure": "a calculated one from the Materials Project", "slab": {"atoms": 40, "thickness_A": 12.4, "surface_cell": {"a": 7.6, "b": 7.6, "gamma": 109.5}}}, "ground_state": {"method": "r²SCAN", "program": "dft", "energy_above_hull_meV_per_atom": 0, "magnetic_order": "none"}, "notes_on_the_results": {"notes": ["The cut breaks 14.7 Pd–Ga (2.59 Å), 11.0 Ga–Ga (2.62 to 3.10 Å) and 3.7 Pd–Pd (2.74 Å) bonds per nm², for the two new faces together.", "Another cut of this face gives 1.08 J/m², as the mean of its two sides."]}, "run_times": {"this_property": ["The learned potential PET-OMat, first guess at the structure, which DFT may not use (20 atoms): 9 s on 4 vCPUs (AMD EPYC).", "The learned potential PET-OMat, screening and relaxations of candidate slabs, 3 runs (at most 112 atoms): from 71 s (1 face) to 6.4 min (7 faces) on 16 vCPUs (AMD EPYC), summing to 9.7 min.", "r²SCAN relaxation in a fixed cell, 6 runs (cell with vacuum): from 47 s (40 atoms, 25 k-points, 5 steps) to 5.7 min (60 atoms, 25 k-points, 10 steps) on 16 vCPUs (AMD EPYC), summing to 15 min.", "r²SCAN single point, 9 runs: from 49 s (20 atoms, 704 k-points) to 4.2 min (60 atoms, 49 k-points, cell with vacuum) on 16 vCPUs (AMD EPYC), summing to 17 min.", "Together these used 11 vCPU-hours.", "These runs were for 6 cuts of its faces together."]}}